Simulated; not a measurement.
{"formula": "Cu2InGaTe4", "space_group": "I-4", "property": "band gap", "method": {"name": "HSE06, without phonons or spin–orbit coupling, but for the values that name the coupling", "program": "dft", "known_error": "In our tests on 80 compounds of Cu or Ag, HSE06 missed the measured gap by 0.35 eV on average, and was usually too narrow."}, "notes": ["The change that spin–orbit coupling makes to the gap is from HSE06 made self-consistent with it."], "values": {"band_gap_eV": 1.22, "gap_type": "direct", "valence_top_at": "Γ", "conduction_bottom_at": "Γ", "least_direct_gap_eV": 1.22, "band_gap_with_spin_orbit_eV": 0.96, "least_direct_gap_with_spin_orbit_eV": 0.96}, "measured": ["Measured on InGa(CuTe2)2 (alloy, I-42d): band gap 1.27 eV (film, optical absorption)."], "structure": {"cell": {"a": 6.096, "c": 12.202}, "sites": [["Cu", "2a", 0, 0, 0], ["Cu", "2c", 0, 0.5, 0.25], ["In", "2b", 0, 0, 0.5], ["Ga", "2d", 0, 0.5, 0.75], ["Te", "8g", 0.2273, 0.2377, 0.1299]], "relaxed_in": "r²SCAN+rVV10", "starting_structure": "a calculated one from the Materials Project"}, "ground_state": {"method": "r²SCAN+rVV10", "program": "dft", "energy_above_hull_meV_per_atom": 4, "band_gap_eV": 0.64, "band_gap_with_spin_orbit_eV": 0.45, "magnetic_order": "none"}, "run_times": {"this_property": ["HSE06 single point with band energies (8 atoms, 75 k-points, bands at 3 k-points): 53 s on 16 vCPUs (AMD EPYC).", "HSE06 single point (8 atoms, 16 k-points): 11 s on 16 vCPUs (Intel Xeon).", "HSE06+SOC single point (8 atoms, 16 k-points): 97 s on 16 vCPUs (Intel Xeon).", "Together these used 43 vCPU-minutes."]}}